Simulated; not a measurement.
{"material": "ZrGe on 3C-SiC(110)", "family": "contacts to silicon carbide", "design": {"semiconductor": "3C-SiC", "face": "(110)", "contact": "ZrGe"}, "name": "ZrGe on 3C-SiC(110)", "semiconductor": "3C-SiC", "semiconductor_face": "(110)", "contact": "ZrGe", "contact_structure": "FeB type", "contact_space_group": "Pnma", "spin": "none, so any magnetic order is left out", "terminating_element": null, "segregated_element": null, "method": "Periodic cells of alternating semiconductor and contact, each with two interfaces and its own orientation of the contact, which takes the strain. The learned potential PET-MAD chose each cell's endings and arrangement. Our DFT code then relaxed all but the semiconductor's middle in r²SCAN (PAW, 480 eV). A barrier joins r²SCAN's Fermi level to the bulk's HSE06 band edges through the electrostatic potential in that middle, with spin–orbit coupling in the valence edge. It and the interface energy are means of the cell's two interfaces. The interface energy is against the bulk semiconductor and the strained contact, whose strain energy is the learned potential's, at the chemical potentials given, which are in the middle of any range that is left free, and against the pure element for any added atoms. That with no reservoir has each cell at the potentials that favour it least, of those that the two crystals allow. A relaxation has settled once its forces are under 0.12 eV/Å and the next step promises under 0.03 eV, or once they are under 0.35 eV/Å and two steps have gained under 0.03 eV.", "check_against_measurements": {"summary": "This method failed its comparison with measurements on such contacts. Against 8 published barriers of cleanly laid or reacted contacts on bare 6H-SiC, it was 0.39 eV off (root mean square), and 0.18 eV too high on average. Seven more, on oxygen-covered 3C-SiC, were 0.71 eV too low. Over all 15, the difference between two contacts was 0.51 eV off, which is worse than the 0.41 eV of predicting none, and had the right sign in only 12 of 23 pairs that differ by 0.2 eV or more. Most compounds, and interface energies, are unchecked. The calculated gaps are 0.11 to 0.14 eV under the measured ones in Hara's thesis (Kyoto University). So these values are this method's, and aren't known to be a real contact's.", "properties": {}}, "notes": ["every interface is clean and at 0 K; the search lets the outer 3 to 4 Å of each crystal mix, which for a reactive metal can take up most or all of the contact, as that may be only 11 Å thick", "the search is short and can miss the lowest arrangement, and the barriers have no image lowering or band bending", "the k-mesh is shifted to leave out the zone's centre, so states at a band's very edge aren't sampled; a negative barrier means that the Fermi level lies in the band, and its size is rough", "VASP supplied the band edges' small steps from the k-mesh to the true extrema, and the spin–orbit shift"], "electron_barrier_eV": 0.5, "hole_barrier_eV": 1.72, "hse06_band_gap_eV": 2.22, "interface_energy_J_per_m2": 2.21, "interface_energy_with_no_reservoir_J_per_m2": 2.59, "values_are": "means over the cells", "cells_without_a_result": 0, "barrier_standard_error_eV": 0.19, "barrier_standard_error_is": "from the 0.27 eV by which such a contact's cells usually scatter", "chemical_potentials_against_the_elements_eV": {"Si": -0.36, "C": -0.36, "Zr": -0.88, "Ge": -0.88}, "cells": [{"contact_face": "(100)", "contact_strains_percent": [-1.5, -3.6], "area_angstrom2": 40.2, "formula": "C41Ge12Si42Zr16", "electron_barrier_eV": 0.44, "hole_barrier_eV": 1.78, "interface_energy_J_per_m2": 2.1, "rough_electron_barriers_at_the_semiconductors_upper_and_lower_faces_from_the_field_in_its_middle_eV": [0.63, 0.25], "k_mesh": [6, 4, 1], "largest_force_eV_per_angstrom": 0.045, "relaxation_settled": true, "thickest_mixed_layer_angstrom": 0.0, "contact_atoms": 28, "contact_atoms_over_3.6_angstrom_from_the_semiconductors": 20, "structure_from_the_learned_potential": {"lattice_angstrom": [[3.079, 4.354, 0.0], [-6.157, 4.354, 0.0], [1.261, -0.158, 35.048]], "species": ["Ge", "Ge", "Ge", "Ge", "Zr", "Zr", "Zr", "Zr", "Si", "C", "C", "Si", "Si", "Si", "Si", "C", "C", "C", "Si", "Si", "C", "Si", "C", "Si", "C", "Si", "C", "Si", "C", "Si", "C", "Si", "C", "Si", "C", "Si", "C", "Si", "C", "Si", "C", "Si", "C", "Si", "C", "Si", "C", "Si", "C", "Si", "C", "Si", "C", "Si", "C", "Si", "C", "Si", "C", "Si", "C", "Si", "C", "Si", "C", "Si", "C", "Si", "C", "C", "C", "Si", "Si", "C", "Si", "Si", "Si", "C", "C", "Si", "C", "C", "C", "Si", "Si", "C", "Si", "Si", "Si", "C", "C", "Zr", "Zr", "Zr", "Zr", "Ge", "Ge", "Ge", "Ge", "Zr", "Zr", "Zr", "Zr", "Ge", "Ge", "Ge", "Ge", "Zr", "Zr", "Zr", "Zr"], "cartesian_positions_angstrom": [[-1.348, 4.649, -12.49], [-4.271, 6.759, -12.45], [1.27, 4.877, -12.032], [-1.818, 7.27, -11.782], [-0.369, 2.614, -10.914], [-3.341, 4.865, -10.483], [-0.285, 5.861, -10.141], [2.534, 3.866, -9.808], [1.223, 1.766, -8.623], [0.077, 3.392, -8.635], [-3.17, 3.266, -8.512], [-1.496, 2.305, -8.419], [-1.83, 6.759, -8.231], [0.018, 4.385, -7.014], [-3.102, 4.323, -6.961], [-1.5, 1.091, -6.947], [-1.582, 5.431, -6.905], [-4.621, 5.432, -6.891], [-6.11, 4.322, -6.892], [-1.539, 6.516, -5.364], [-3.081, 3.249, -5.401], [-4.63, 6.541, -5.388], [-3.084, 7.598, -5.37], [-1.527, 2.184, -5.385], [0.001, 3.292, -5.439], [-3.079, 4.354, -3.848], [-1.539, 5.442, -3.848], [-6.157, 4.354, -3.848], [-4.618, 5.442, -3.848], [0.0, 4.354, -3.848], [-1.539, 1.088, -3.848], [-1.539, 6.531, -2.309], [-3.079, 3.265, -2.309], [-4.618, 6.531, -2.309], [-3.079, 7.619, -2.309], [-1.539, 2.177, -2.309], [0.0, 3.265, -2.309], [-3.079, 4.354, -0.77], [-1.539, 5.442, -0.77], [-6.157, 4.354, -0.77], [-4.618, 5.442, -0.77], [0.0, 4.354, -0.77], [-1.539, 1.088, -0.77], [-1.539, 6.531, 0.77], [-3.079, 3.265, 0.77], [-4.618, 6.531, 0.77], [-3.079, 7.619, 0.77], [-1.539, 2.177, 0.77], [0.0, 3.265, 0.77], [-3.079, 4.354, 2.309], [-1.539, 5.442, 2.309], [-6.157, 4.354, 2.309], [-4.618, 5.442, 2.309], [0.0, 4.354, 2.309], [-1.539, 1.088, 2.309], [-1.539, 6.531, 3.848], [-3.079, 3.265, 3.848], [-4.618, 6.531, 3.848], [-3.079, 7.619, 3.848], [-1.539, 2.177, 3.848], [0.0, 3.265, 3.848], [-3.077, 4.354, 5.39], [-1.538, 5.44, 5.377], [-6.157, 4.358, 5.391], [-4.614, 5.444, 5.399], [-0.001, 4.348, 5.387], [-1.544, 1.086, 5.396], [-1.54, 6.532, 6.908], [-0.003, 3.251, 6.922], [-3.08, 3.265, 6.931], [-3.075, 7.63, 6.932], [-1.547, 2.168, 6.947], [1.547, 2.178, 6.949], [-1.541, 5.441, 8.425], [-0.014, 4.332, 8.453], [-3.069, 4.352, 8.474], [0.006, 0.019, 8.474], [1.522, 5.424, 8.5], [-4.599, 5.453, 8.514], [-1.553, 6.549, 9.947], [-0.018, 3.197, 9.97], [-3.06, 7.658, 10.012], [-3.084, 3.239, 10.02], [-4.588, 6.547, 10.084], [-1.564, 2.114, 10.089], [-1.563, 5.414, 11.346], [-0.069, 4.331, 11.433], [0.067, 0.113, 11.532], [-3.09, 4.366, 11.542], [1.491, 5.4, 11.691], [-4.58, 5.556, 11.691], [1.542, 3.385, 13.344], [-1.449, 5.723, 13.429], [-1.482, 2.399, 13.786], [-4.549, 4.559, 13.97], [-0.03, 4.408, 15.258], [-3.139, 6.614, 15.279], [-0.583, 0.485, 15.712], [-3.542, 2.641, 15.796], [-2.16, 4.677, 16.901], [0.872, 2.47, 16.886], [0.897, 5.728, 17.857], [-2.191, 7.939, 17.801], [-0.564, 3.667, 18.893], [-3.642, 5.875, 18.866], [-3.066, 3.424, 19.481], [0.005, 1.215, 19.525], [-1.438, 5.721, 20.495], [1.627, 3.496, 20.546], [-1.503, 2.43, 21.523], [-4.492, 4.602, 21.506]]}, "structure_relaxed_in_r2scan": {"lattice_angstrom": [[3.079, 4.354, 0.0], [-6.157, 4.354, 0.0], [1.258, -0.092, 35.066]], "species": ["Ge", "Ge", "Ge", "Ge", "Zr", "Zr", "Zr", "Zr", "Si", "C", "C", "Si", "Si", "Si", "Si", "C", "C", "C", "Si", "Si", "C", "Si", "C", "Si", "C", "Si", "C", "Si", "C", "Si", "C", "Si", "C", "Si", "C", "Si", "C", "Si", "C", "Si", "C", "Si", "C", "Si", "C", "Si", "C", "Si", "C", "Si", "C", "Si", "C", "Si", "C", "Si", "C", "Si", "C", "Si", "C", "Si", "C", "Si", "C", "Si", "C", "Si", "C", "C", "C", "Si", "Si", "C", "Si", "Si", "Si", "C", "C", "Si", "C", "C", "C", "Si", "Si", "C", "Si", "Si", "Si", "C", "C", "Zr", "Zr", "Zr", "Zr", "Ge", "Ge", "Ge", "Ge", "Zr", "Zr", "Zr", "Zr", "Ge", "Ge", "Ge", "Ge", "Zr", "Zr", "Zr", "Zr"], "cartesian_positions_angstrom": [[-1.325, 4.614, -12.492], [-4.306, 6.728, -12.454], [1.262, 4.844, -12.032], [-1.819, 7.247, -11.829], [-0.381, 2.6, -10.886], [-3.315, 4.836, -10.515], [-0.279, 5.893, -10.148], [2.548, 3.801, -9.832], [1.222, 1.754, -8.631], [0.082, 3.38, -8.632], [-3.184, 3.264, -8.511], [-1.503, 2.303, -8.429], [-1.829, 6.765, -8.232], [0.011, 4.388, -7.015], [-3.106, 4.327, -6.957], [-1.508, 1.098, -6.942], [-1.588, 5.439, -6.91], [-4.625, 5.434, -6.889], [-6.112, 4.327, -6.902], [-1.541, 6.514, -5.365], [-3.083, 3.252, -5.396], [-4.628, 6.542, -5.391], [-3.083, 7.602, -5.371], [-1.528, 2.185, -5.384], [0.0, 3.293, -5.431], [-3.079, 4.354, -3.848], [-1.539, 5.442, -3.848], [-6.157, 4.354, -3.848], [-4.618, 5.442, -3.848], [0.0, 4.354, -3.848], [-1.539, 1.088, -3.848], [-1.539, 6.531, -2.309], [-3.079, 3.265, -2.309], [-4.618, 6.531, -2.309], [-3.079, 7.619, -2.309], [-1.539, 2.177, -2.309], [0.0, 3.265, -2.309], [-3.079, 4.354, -0.77], [-1.539, 5.442, -0.77], [-6.157, 4.354, -0.77], [-4.618, 5.442, -0.77], [0.0, 4.354, -0.77], [-1.539, 1.088, -0.77], [-1.539, 6.531, 0.77], [-3.079, 3.265, 0.77], [-4.618, 6.531, 0.77], [-3.079, 7.619, 0.77], [-1.539, 2.177, 0.77], [0.0, 3.265, 0.77], [-3.079, 4.354, 2.309], [-1.539, 5.442, 2.309], [-6.157, 4.354, 2.309], [-4.618, 5.442, 2.309], [0.0, 4.354, 2.309], [-1.539, 1.088, 2.309], [-1.539, 6.531, 3.848], [-3.079, 3.265, 3.848], [-4.618, 6.531, 3.848], [-3.079, 7.619, 3.848], [-1.539, 2.177, 3.848], [0.0, 3.265, 3.848], [-3.076, 4.353, 5.39], [-1.537, 5.439, 5.375], [-6.156, 4.356, 5.391], [-4.614, 5.443, 5.396], [-0.0, 4.347, 5.388], [-1.542, 1.085, 5.393], [-1.536, 6.528, 6.909], [-0.001, 3.248, 6.92], [-3.077, 3.262, 6.93], [-3.071, 7.625, 6.928], [-1.545, 2.167, 6.943], [1.55, 2.176, 6.947], [-1.535, 5.441, 8.427], [-0.012, 4.328, 8.452], [-3.064, 4.35, 8.476], [0.009, 0.013, 8.47], [1.526, 5.42, 8.494], [-4.597, 5.448, 8.508], [-1.544, 6.549, 9.948], [-0.015, 3.194, 9.969], [-3.054, 7.652, 10.004], [-3.076, 3.24, 10.024], [-4.586, 6.542, 10.077], [-1.558, 2.11, 10.081], [-1.556, 5.408, 11.344], [-0.077, 4.327, 11.429], [0.087, 0.094, 11.522], [-3.08, 4.36, 11.558], [1.506, 5.37, 11.691], [-4.576, 5.557, 11.693], [1.54, 3.432, 13.341], [-1.447, 5.804, 13.405], [-1.529, 2.37, 13.803], [-4.569, 4.599, 13.942], [-0.05, 4.471, 15.243], [-3.121, 6.662, 15.271], [-0.571, 0.508, 15.719], [-3.574, 2.708, 15.792], [-2.171, 4.726, 16.92], [0.88, 2.528, 16.878], [0.896, 5.783, 17.803], [-2.207, 7.967, 17.816], [-0.565, 3.721, 18.88], [-3.661, 5.902, 18.872], [-3.074, 3.443, 19.489], [-0.022, 1.252, 19.505], [-1.46, 5.741, 20.53], [1.605, 3.528, 20.558], [-1.493, 2.458, 21.51], [-4.52, 4.644, 21.476]]}}, {"contact_face": "(010)", "contact_strains_percent": [6.1, -1.5], "area_angstrom2": 40.2, "formula": "C36Ge14Si36Zr14", "electron_barrier_eV": 0.57, "hole_barrier_eV": 1.66, "interface_energy_J_per_m2": 2.32, "k_mesh": [6, 4, 1], "largest_force_eV_per_angstrom": 0.089, "relaxation_settled": true, "thickest_mixed_layer_angstrom": 0.0, "contact_atoms": 28, "contact_atoms_over_3.6_angstrom_from_the_semiconductors": 20, "structure_from_the_learned_potential": {"lattice_angstrom": [[3.079, 4.354, 0.0], [-6.157, 4.354, 0.0], [1.497, -2.175, 32.576]], "species": ["Zr", "Ge", "Ge", "Zr", "Zr", "Ge", "Zr", "Ge", "Si", "C", "C", "C", "Si", "Si", "Si", "C", "Si", "C", "C", "Si", "Si", "C", "Si", "C", "Si", "C", "Si", "C", "Si", "C", "Si", "C", "Si", "C", "Si", "C", "Si", "C", "Si", "C", "Si", "C", "Si", "C", "Si", "C", "Si", "C", "Si", "C", "Si", "C", "Si", "C", "Si", "C", "Si", "C", "Si", "C", "Si", "C", "Si", "C", "Si", "C", "Si", "C", "Si", "C", "C", "Si", "C", "Si", "Si", "Si", "C", "C", "C", "Si", "Ge", "Zr", "Ge", "Zr", "Zr", "Ge", "Ge", "Zr", "Zr", "Ge", "Ge", "Zr", "Ge", "Ge", "Zr", "Zr", "Zr", "Ge", "Ge", "Zr"], "cartesian_positions_angstrom": [[-0.011, 2.502, -12.514], [0.798, 5.294, -12.498], [-4.827, 3.926, -12.471], [-2.32, 5.623, -12.395], [-2.97, 2.875, -10.667], [-4.451, 5.672, -10.619], [2.39, 4.135, -10.504], [-0.518, 4.353, -10.237], [-1.496, 2.18, -8.45], [-3.1, 7.615, -8.461], [-3.058, 3.238, -8.459], [0.003, 3.301, -8.434], [-1.55, 6.614, -8.405], [1.534, 2.213, -8.405], [-3.078, 4.334, -6.964], [-1.548, 5.433, -6.948], [-0.005, -0.014, -6.942], [-4.625, 5.416, -6.932], [-1.526, 1.082, -6.918], [0.005, 4.377, -6.925], [-1.543, 6.535, -5.386], [-3.078, 3.268, -5.396], [-4.618, 6.527, -5.386], [-3.081, 7.616, -5.389], [-1.536, 2.183, -5.384], [0.003, 3.27, -5.393], [-3.079, 4.354, -3.848], [-1.539, 5.442, -3.848], [-6.157, 4.354, -3.848], [-4.618, 5.442, -3.848], [0.0, 4.354, -3.848], [-1.539, 1.088, -3.848], [-1.539, 6.531, -2.309], [-3.079, 3.265, -2.309], [-4.618, 6.531, -2.309], [-3.079, 7.619, -2.309], [-1.539, 2.177, -2.309], [0.0, 3.265, -2.309], [-3.079, 4.354, -0.77], [-1.539, 5.442, -0.77], [-6.157, 4.354, -0.77], [-4.618, 5.442, -0.77], [0.0, 4.354, -0.77], [-1.539, 1.088, -0.77], [-1.539, 6.531, 0.77], [-3.079, 3.265, 0.77], [-4.618, 6.531, 0.77], [-3.079, 7.619, 0.77], [-1.539, 2.177, 0.77], [0.0, 3.265, 0.77], [-3.079, 4.354, 2.309], [-1.539, 5.442, 2.309], [-6.157, 4.354, 2.309], [-4.618, 5.442, 2.309], [0.0, 4.354, 2.309], [-1.539, 1.088, 2.309], [-1.539, 6.531, 3.848], [-3.079, 3.265, 3.848], [-4.618, 6.531, 3.848], [-3.079, 7.619, 3.848], [-1.539, 2.177, 3.848], [0.0, 3.265, 3.848], [-3.079, 4.35, 5.386], [-1.542, 5.438, 5.388], [-6.153, 4.36, 5.386], [-4.614, 5.446, 5.393], [-0.004, 4.358, 5.385], [-1.539, 1.09, 5.395], [1.544, 2.2, 6.927], [-3.065, 7.613, 6.92], [-3.088, 3.237, 6.931], [-1.546, 6.513, 6.944], [-0.009, 3.254, 6.942], [-1.539, 2.156, 6.962], [-3.087, 4.383, 8.405], [-0.012, 4.426, 8.404], [-4.612, 5.483, 8.441], [1.557, 5.413, 8.456], [-1.562, 5.429, 8.461], [-6.112, 4.354, 8.46], [0.976, 2.212, 10.228], [-2.272, 6.326, 10.481], [-2.945, 3.502, 10.621], [1.617, 5.06, 10.663], [-0.824, 3.45, 12.406], [-0.253, 6.104, 12.458], [-3.857, 7.474, 12.491], [-4.669, 4.682, 12.503], [-2.244, 6.265, 14.401], [0.762, 2.25, 14.394], [-2.869, 3.607, 14.342], [1.556, 5.112, 14.37], [-3.838, 7.568, 16.284], [-0.169, 6.189, 16.284], [-4.599, 4.67, 16.285], [-0.839, 3.532, 16.286], [-2.244, 6.263, 18.166], [0.76, 2.251, 18.176], [-2.867, 3.605, 18.227], [1.556, 5.109, 18.199]]}, "structure_relaxed_in_r2scan": {"lattice_angstrom": [[3.079, 4.354, 0.0], [-6.157, 4.354, 0.0], [1.503, -2.214, 32.59]], "species": ["Zr", "Ge", "Ge", "Zr", "Zr", "Ge", "Zr", "Ge", "Si", "C", "C", "C", "Si", "Si", "Si", "C", "Si", "C", "C", "Si", "Si", "C", "Si", "C", "Si", "C", "Si", "C", "Si", "C", "Si", "C", "Si", "C", "Si", "C", "Si", "C", "Si", "C", "Si", "C", "Si", "C", "Si", "C", "Si", "C", "Si", "C", "Si", "C", "Si", "C", "Si", "C", "Si", "C", "Si", "C", "Si", "C", "Si", "C", "Si", "C", "Si", "C", "Si", "C", "C", "Si", "C", "Si", "Si", "Si", "C", "C", "C", "Si", "Ge", "Zr", "Ge", "Zr", "Zr", "Ge", "Ge", "Zr", "Zr", "Ge", "Ge", "Zr", "Ge", "Ge", "Zr", "Zr", "Zr", "Ge", "Ge", "Zr"], "cartesian_positions_angstrom": [[-0.015, 2.552, -12.542], [0.783, 5.384, -12.503], [-4.858, 3.965, -12.414], [-2.308, 5.661, -12.408], [-2.967, 2.932, -10.664], [-4.466, 5.745, -10.649], [2.344, 4.214, -10.46], [-0.539, 4.366, -10.187], [-1.498, 2.151, -8.476], [-3.081, 7.605, -8.467], [-3.06, 3.221, -8.439], [-0.002, 3.294, -8.434], [-1.535, 6.606, -8.372], [1.534, 2.224, -8.402], [-3.077, 4.331, -6.966], [-1.546, 5.423, -6.931], [0.002, -0.014, -6.94], [-4.623, 5.423, -6.932], [-1.525, 1.069, -6.915], [0.007, 4.367, -6.92], [-1.54, 6.534, -5.382], [-3.08, 3.267, -5.393], [-4.616, 6.531, -5.386], [-3.075, 7.615, -5.385], [-1.537, 2.179, -5.392], [0.002, 3.266, -5.386], [-3.079, 4.354, -3.848], [-1.539, 5.442, -3.848], [-6.157, 4.354, -3.848], [-4.618, 5.442, -3.848], [0.0, 4.354, -3.848], [-1.539, 1.088, -3.848], [-1.539, 6.531, -2.309], [-3.079, 3.265, -2.309], [-4.618, 6.531, -2.309], [-3.079, 7.619, -2.309], [-1.539, 2.177, -2.309], [0.0, 3.265, -2.309], [-3.079, 4.354, -0.77], [-1.539, 5.442, -0.77], [-6.157, 4.354, -0.77], [-4.618, 5.442, -0.77], [0.0, 4.354, -0.77], [-1.539, 1.088, -0.77], [-1.539, 6.531, 0.77], [-3.079, 3.265, 0.77], [-4.618, 6.531, 0.77], [-3.079, 7.619, 0.77], [-1.539, 2.177, 0.77], [0.0, 3.265, 0.77], [-3.079, 4.354, 2.309], [-1.539, 5.442, 2.309], [-6.157, 4.354, 2.309], [-4.618, 5.442, 2.309], [0.0, 4.354, 2.309], [-1.539, 1.088, 2.309], [-1.539, 6.531, 3.848], [-3.079, 3.265, 3.848], [-4.618, 6.531, 3.848], [-3.079, 7.619, 3.848], [-1.539, 2.177, 3.848], [0.0, 3.265, 3.848], [-3.078, 4.354, 5.386], [-1.537, 5.438, 5.385], [-6.156, 4.356, 5.392], [-4.616, 5.443, 5.386], [-0.001, 4.357, 5.382], [-1.541, 1.09, 5.393], [1.545, 2.19, 6.92], [-3.066, 7.599, 6.915], [-3.086, 3.246, 6.933], [-1.54, 6.515, 6.94], [-0.008, 3.245, 6.928], [-1.539, 2.153, 6.965], [-3.086, 4.398, 8.402], [0.001, 4.427, 8.369], [-4.622, 5.472, 8.437], [1.556, 5.396, 8.437], [-1.544, 5.425, 8.464], [-6.119, 4.326, 8.478], [0.975, 2.195, 10.186], [-2.299, 6.376, 10.455], [-2.956, 3.554, 10.645], [1.629, 5.1, 10.662], [-0.801, 3.467, 12.407], [-0.269, 6.121, 12.412], [-3.868, 7.538, 12.494], [-4.666, 4.707, 12.536], [-2.242, 6.303, 14.38], [0.777, 2.273, 14.39], [-2.848, 3.605, 14.346], [1.537, 5.159, 14.397], [-3.855, 7.577, 16.291], [-0.197, 6.226, 16.292], [-4.618, 4.695, 16.293], [-0.817, 3.564, 16.296], [-2.244, 6.295, 18.202], [0.774, 2.264, 18.196], [-2.851, 3.597, 18.239], [1.534, 5.151, 18.191]]}}], "notes_on_the_results": {"notes": ["the search could add or remove atoms at the chemical potentials given, as if from a reservoir, and the interface energy includes what that gained; had the two crystals been their only source, with pure elements left over, the same cells would give 2.59 J/m², or less if those elements reacted in turn"]}, "run_times": ["structure search with the learned potential PET-MAD, 2 runs (100 to 111 atoms): 600 to 642 s each on 16 vCPUs (AMD EPYC).", "r²SCAN relaxation in our DFT code, 2 runs (100 to 111 atoms): 64 to 218 s each on 16 vCPUs (AMD EPYC).", "r²SCAN single point in our DFT code (111 atoms): 205 s on 16 vCPUs (AMD EPYC).", "r²SCAN single point in our DFT code (100 atoms): 135 s on 16 vCPUs (AMD EPYC)."]}